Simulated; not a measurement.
{"step": "CH3CH* → CH2CH* + H*", "face": "Mo₅Si₃(110)", "about": "Part of a network of reactions for the thermal atomic layer deposition of Mo5Si3 on itself. The slab was cut from the crystal at rev-vdW-DF2's lattice (a = 9.661, c = 4.905 Å), and is 6.8 Å thick, with its lowest 39% of atoms held and Si outermost. In rev-vdW-DF2 it had the lowest surface energy of 18 endings of 3 low-index faces that aren't polar, each in its smallest cell, at chemical potentials midway between those of the film's equilibria with its two neighbouring solids. In rev-vdW-DF2's tests of this slab with Cl, CO and an adatom, a finer k-mesh than the energies' moved an energy of adsorption by up to 0.01 eV (0.7%), a wider cell (where the site was the same) by 0.010 eV (0.5%), and more held layers by 0.11 eV (5.8%), where the percentages are of those energies' mean size.", "method": "Plane-wave PAW DFT in our DFT code. rev-vdW-DF2 made the structures and vibrations, from starts that learned potentials proposed, and r²SCAN+rVV10, optB88-vdW and RPBE are single points on those structures. optB88-vdW is close kin to rev-vdW-DF2, so their agreement shows little, and RPBE has no dispersion, so it binds large fragments too weakly. A star marks what is adsorbed. Each fragment is alone in its cell on a clean face, where a film that grows is crowded and rough. Energies are electronic, with no zero-point energy unless they say so. The slab is Mo30Si24, with its lowest 21 atoms held, in a cell of 1.01 nm² by 25 Å, with a dipole correction. Its k-mesh is 2×2 shifted for structures and 3×3 for energies, which are extrapolated from a Gaussian smearing of 0.2 eV. Each energy had a search for lower electronic states. rev-vdW-DF2's also tested for a magnet, and the other methods have spin only where it found one. Wavenumbers are with the slab held still, so by the reduced mass the stretch of a bond to one of its atoms is too low, by up to about half where that atom is much the lighter. Reactants and products are each at their lowest found, and apart, from runs that aren't among those timed here. Atoms count as bonded within 1.22 times the sum of their covalent radii plus 0.1 Å, and hollows of different stacking aren't told apart.", "search": "The learned potential PET-MAD began 18 scans and 40 guesses with the bonds half made, and refined the lowest, which it also tried at 24 other places. Another learned potential climbed from 32 copies of the lowest tops. DFT tried 2 of the lowest paths, and a lower one may exist. Moves between sites and conformers are taken to be faster than the step. One calculator jumped between all these structures, which is the likely cause of any warning on its trajectory's energy.", "known_errors": ["Against 15 barriers of small molecules on Ru, Rh, Ir and NiAl, derived from measurements (three are those of functionals that match molecular beams, one of them RPBE), the mean absolute error was 0.41 eV (46% of the mean size) in rev-vdW-DF2, 0.50 (55%) in r²SCAN+rVV10, 0.35 (39%) in optB88-vdW and 0.16 (18%) in RPBE. On average rev-vdW-DF2 put the 7 from the gas 0.56 eV (77%) too low, the 5 splittings on the surface 0.29 eV (31%) too low and the 3 recombinations 0.28 eV (22%) too high. In rev-vdW-DF2, 29 differences between them of over 0.2 eV (0.87 on average) were 58% off, and 86% had the right sign. So rev-vdW-DF2 missed our pass mark (0.2 eV and 25%, with differences under 50% off and 85% right in sign). RPBE met it. Trends between faces are barely tested. No measured case had a halogen, a precursor or a large ligand, or was on Mo or a silicide.", "A random 162 steps were searched again on PET-MAD alone, about three times as hard and from another seed. In rev-vdW-DF2 its top was over 0.1 eV lower (about 14% of a typical barrier) in 24, and that much higher in 11. Only 10 of the lower ones were converged saddles that lead to the products, and those were at most 0.5 eV lower.", "As a test of the program alone, VASP made r²SCAN+rVV10 single points on the same structures for 1099 steps of smaller fragments without spin. Its barriers differed from our DFT code's by a mean 0.004 eV (0.6% of their mean size), and by at most 0.03."], "outcome": "The top is a saddle that was converged on DFT's forces, with a negative curvature along its mode. DFT relaxations from its two sides gave the structures before and after it. Those could stop at 0.05 eV/Å, so either may be a shelf and no true minimum.", "top_above_the_reactants_eV": {"rev-vdW-DF2": 0.89, "r²SCAN+rVV10": 0.93, "optB88-vdW": 0.97, "RPBE": 1.11, "range": "0.22 eV, 23% of their mean size (0.08 eV without RPBE)"}, "reaction_energy_eV": {"rev-vdW-DF2": -0.09, "r²SCAN+rVV10": -0.03, "optB88-vdW": -0.07, "RPBE": 0.19, "range": "0.28 eV, of values near zero (0.06 eV without RPBE)", "signs": "differ, but only by RPBE's"}, "rates": {"about": "By transition-state theory, at kT/h over the highest in free energy of the top and the two sides, with no tunnelling, diffusion or count of equivalent paths. Where two fragments meet, a constant is per site, and is to be multiplied by both coverages. The adsorbate's atoms vibrate harmonically on a rigid slab, with imaginary modes and those under 50 cm⁻¹ raised to that, which understates the entropy of what is loosely bound.", "°C": [200, 300, 400], "forward": {"rev-vdW-DF2_zero_point_change_to_the_top_eV": -0.16, "rev-vdW-DF2_prefactor_over_the_top_at_300_°C_per_s": "2.3e+12", "log10_rate_constant_per_s": {"rev-vdW-DF2": [4.6, 6.0, 7.0], "r²SCAN+rVV10": [4.1, 5.6, 6.6], "optB88-vdW": [3.7, 5.2, 6.3], "RPBE": [2.3, 4.1, 5.3], "range": [2.3, 1.9, 1.7], "range_without_RPBE": [0.9, 0.8, 0.7]}}, "backward": {"rev-vdW-DF2_zero_point_change_to_the_top_eV": -0.04, "rev-vdW-DF2_prefactor_over_the_top_at_300_°C_per_s": "6.9e+12", "log10_rate_constant_per_s": {"rev-vdW-DF2": [2.7, 4.5, 5.8], "r²SCAN+rVV10": [2.9, 4.7, 5.9], "optB88-vdW": [2.1, 4.0, 5.4], "RPBE": [3.5, 5.1, 6.3], "range": [1.4, 1.1, 0.9], "range_without_RPBE": [0.8, 0.7, 0.5]}}}, "in_rev-vdW-DF2": {"apart": {"CH3CH*": "C to 2 Si", "CH2CH*": "C to 2 Mo; C to 1 Mo", "H*": "H to 2 Mo"}, "along_the_path": {"before": {"eV_against_the_top_on_the_structures_mesh": -0.85, "parting_C3–H5_Å": 1.1, "bonded": "C to 2 Si"}, "top": {"eV_against_the_top_on_the_structures_mesh": 0.0, "parting_C3–H5_Å": 1.53, "bonded": "C to 2 Si; C to 1 Mo; H to 1 Mo"}, "after": {"eV_against_the_top_on_the_structures_mesh": -0.33, "parting_C3–H5_Å": 2.15, "bonded": "C to 2 Si; C to 1 Mo; H to 2 Mo"}}, "at_the_top": {"bonds_to_the_slab_Å": {"C1–Si(s)": [1.92, 1.92], "C3–Mo(s)": [2.4], "H5–Mo(s)": [1.79]}, "own_bonds_Å": {"C1–H2": 1.11, "C1–C3": 1.54, "C3–H4": 1.1, "C3–H6": 1.1}, "bader_charge_e": -1.51, "bader_charges_e": {"C1": -1.27, "H2": 0.04, "C3": -0.19, "H4": 0.02, "H5": -0.12, "H6": 0.02}, "work_function_eV": {"clean": 4.92, "with_it": 4.49}, "d_band_centre_of_the_bonded_atoms_when_clean_eV": -0.32, "largest_move_of_a_slab_atom_Å": 0.15, "wavenumbers_cm-1": "991i 156 211 378 450 454 595 790 858 925 1045 1147 1158 1398 1726 2900 2926 2983", "structure_Å": "C1 0.00 0.00 1.34; H2 -0.35 -0.38 2.32; C3 1.04 1.12 1.42; H4 0.64 2.01 1.94; H5 1.88 2.03 0.50; H6 1.96 0.79 1.94; Si(s) 0.53 -1.28 0.01; Si(s) -1.32 0.44 0.01; Mo(s) 1.18 1.28 -0.97"}}, "run_times": ["a search for a fragment's poses with the learned potential PET-MAD (60 atoms): 89 s on 16 vCPUs (AMD EPYC).", "a search for a step's saddles with the learned potential PET-MAD (60 atoms): 713 s on 16 vCPUs (Intel Xeon).", "rev-vdW-DF2 search for a saddle and its ends in our DFT code, with the learned potential PET-MAD choosing the steps (60 atoms): 636 s on 16 vCPUs (Intel Xeon).", "rev-vdW-DF2 relaxation of a slab in our DFT code (54 atoms): 20 s on 16 vCPUs (AMD EPYC).", "rev-vdW-DF2 single point on a slab in our DFT code, with a search for lower electronic states, 3 runs (54 to 60 atoms): 17 to 322 s each on 16 vCPUs (AMD EPYC, Intel Xeon).", "r²SCAN+rVV10 single point on a slab in our DFT code, with a search for lower electronic states, 2 runs (54 to 60 atoms): 51 to 167 s each on 16 vCPUs (AMD EPYC, Intel Xeon).", "optB88-vdW single point on a slab in our DFT code, with a search for lower electronic states, 2 runs (54 to 60 atoms): 41 to 69 s each on 16 vCPUs (Intel Xeon).", "RPBE single point on a slab in our DFT code, with a search for lower electronic states, 2 runs (54 to 60 atoms): 41 s each on 16 vCPUs (Intel Xeon).", "searches for saddles and their ends with a learned potential, and not DFT (60 atoms): 26 s on one shared H100.", "rev-vdW-DF2 force constants of an adsorbate by finite differences in our DFT code (60 atoms): 445 s on 16 vCPUs (Intel Xeon)."]}